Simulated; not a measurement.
{"material": "Cu(001) on Nb-ended NbB₂(0001) (aluminium diboride structure)", "family": "metal films on borides", "design": {"metal": "Cu(001)", "substrate": "NbB2(0001):Nb"}, "interface": "Cu(001) on Nb-ended NbB₂(0001) (aluminium diboride structure)", "metal_structure": "fcc", "model": "A clean film on a clean face, at 0 K. It is strained to a common cell with at least six of its atoms to a layer, and never to a smaller one or a multiple of that, even where the two lattices match, so it usually meets the face at many different sites. The work of adhesion is the work to part them, or twice the metal's surface energy if that is less. The contact angle follows from it by the Young–Dupré equation.", "method": "r²SCAN+rVV10 with PAW at 450 eV, in the DFT code. The learned potential PET-MAD searched for the face's reconstruction and the film's placing, and DFT relaxed the lowest that it found, with the ceramic's lower half held and the film's outer layers rigid. There is no dipole correction. Each material's crystal and surface energy, and an insulator's band edges, were calculated once beforehand, and aren't among this design's timed runs.", "check_against_measurements": {"summary": "The work of adhesion was compared with published wetting, mostly read at second hand (Samsonov 1973, Passerone 2006 and 2007, and others). Nearly all is of liquid drops, whose works were divided by 0.78, the median ratio of the liquids' measured tensions to the calculated surface energies. On 18 pairs, changes were 1.21 J/m² off, against 1.36 for predicting none. All 18 were calculated to wet fully, though 13 were measured at over 90°, perhaps on oxidised faces. Each value is then twice the metal's surface energy, whatever the substrate. With one disputed pair, Cu on TiB₂, the method is no better than predicting no change. The height is unchecked. Those pairs are all on TiB₂, ZrB₂ and HfB₂, so the other borides are unchecked, as are films of Sb, Bi and compounds.", "properties": {"work of adhesion": {"bar": "missed, with an error in a change of 1.21 J/m² where at most 0.45 was allowed, and 55% of signs right where 80% were needed", "least_change_taken_as_resolved": "1.3 J/m²"}}}, "known_limit": "The work to part is the strained film's, while the metal's surface energy is the unstrained one. The contact angle, the cap on the work of adhesion and any interface energy therefore mix the two, and may be biased where the strain changes the film's area by over 5%, as it does in this cell. The size of that bias wasn't calculated.", "work_of_adhesion_J_per_m2": 4.04, "work_to_part_J_per_m2": 4.49, "work_to_part_before_sides_relax_J_per_m2": 4.58, "work_to_part_by_PET_MAD_J_per_m2": 3.85, "given_back_as_sides_relax_J_per_m2": {"film": 0.04, "ceramic": 0.05}, "contact_angle_degrees": 0, "metal_surface_energy_J_per_m2": 2.02, "ceramic_surface_energy_mean_of_both_faces_J_per_m2": 3.32, "first_layer_above_highest_ceramic_atom_angstrom": 2.14, "first_layer_to_nearest_ceramic_atom": {"Cu–B": {"least_angstrom": 3.71, "mean_angstrom": 3.73, "film_atoms": 10, "film_atoms_near_the_least": 10, "near_means_within_angstrom": 0.35}, "Cu–Nb": {"least_angstrom": 2.58, "mean_angstrom": 2.61, "film_atoms": 10, "film_atoms_near_the_least": 10, "near_means_within_angstrom": 0.35}}, "in_the_top_angstrom_of_a_cell_of_the_bare_face": "1 Nb", "area_angstrom2": 66.6, "film_principal_strains": [0.0661, -0.0151], "angle_as_laid_between_film_shortest_in_plane_bond_and_face_shortest_repeat_degrees": 0.0, "k_mesh": [5, 2, 1], "structure_relaxed_by_PET_MAD": {"cell_angstrom": [[-0.0, 5.369, 0.0], [-12.399, 0.0, 0.0], [0.0, 0.0, 26.62]], "elements": ["B", "B", "B", "B", "B", "B", "B", "B", "B", "B", "B", "B", "B", "B", "B", "B", "Nb", "Nb", "Nb", "Nb", "Nb", "Nb", "Nb", "Nb", "B", "B", "B", "B", "B", "B", "B", "B", "B", "B", "B", "B", "B", "B", "B", "B", "Nb", "Nb", "Nb", "Nb", "Nb", "Nb", "Nb", "Nb", "B", "B", "B", "B", "B", "B", "B", "B", "B", "B", "B", "B", "B", "B", "B", "B", "Nb", "Nb", "Nb", "Nb", "Nb", "Nb", "Nb", "Nb", "Cu", "Cu", "Cu", "Cu", "Cu", "Cu", "Cu", "Cu", "Cu", "Cu", "Cu", "Cu", "Cu", "Cu", "Cu", "Cu", "Cu", "Cu", "Cu", "Cu", "Cu", "Cu", "Cu", "Cu", "Cu", "Cu", "Cu", "Cu", "Cu", "Cu", "Cu", "Cu", "Cu", "Cu", "Cu", "Cu", "Cu", "Cu", "Cu", "Cu"], "positions_angstrom": [[-9.299, 1.789, 5.5], [-10.849, 4.474, 5.5], [-6.2, 1.789, 5.5], [-7.75, 4.474, 5.5], [-3.1, 1.789, 5.5], [-4.65, 4.474, 5.5], [-0.0, 1.789, 5.5], [-1.55, 4.474, 5.5], [-7.749, 0.894, 5.5], [-9.299, 3.579, 5.5], [-4.65, 0.894, 5.5], [-6.199, 3.579, 5.5], [-1.55, 0.894, 5.5], [-3.1, 3.579, 5.5], [-10.849, 0.894, 5.5], [0.0, 3.579, 5.5], [-9.299, 5.368, 7.157], [-10.849, 2.684, 7.157], [-6.199, 5.368, 7.157], [-7.749, 2.684, 7.157], [-3.1, 5.368, 7.157], [-4.65, 2.684, 7.157], [-0.0, 5.368, 7.157], [-1.55, 2.684, 7.157], [-9.299, 1.79, 8.788], [-10.849, 4.474, 8.788], [-6.199, 1.79, 8.788], [-7.749, 4.474, 8.788], [-3.1, 1.79, 8.788], [-4.65, 4.474, 8.788], [0.0, 1.79, 8.788], [-1.55, 4.474, 8.788], [-7.749, 0.895, 8.788], [-9.299, 3.579, 8.788], [-4.65, 0.895, 8.788], [-6.199, 3.579, 8.788], [-1.55, 0.895, 8.788], [-3.1, 3.579, 8.788], [-10.849, 0.895, 8.788], [0.0, 3.579, 8.788], [-9.298, 0.002, 10.468], [-10.847, 2.687, 10.462], [-6.198, 0.002, 10.463], [-7.749, 2.687, 10.462], [-3.099, 0.002, 10.461], [-4.649, 2.687, 10.466], [0.001, 0.002, 10.463], [-1.548, 2.687, 10.466], [-9.299, 1.789, 12.135], [-10.852, 4.477, 12.154], [-6.205, 1.79, 12.143], [-7.746, 4.476, 12.155], [-3.099, 1.793, 12.158], [-4.645, 4.474, 12.134], [0.006, 1.79, 12.142], [-1.554, 4.474, 12.134], [-7.745, 0.896, 12.155], [-9.298, 3.584, 12.135], [-4.644, 0.899, 12.134], [-6.205, 3.583, 12.144], [-1.554, 0.899, 12.135], [-3.099, 3.58, 12.158], [-10.852, 0.896, 12.155], [-12.392, 3.583, 12.142], [-9.297, 5.371, 13.684], [-10.815, 2.688, 13.705], [-6.143, 5.372, 13.692], [-7.782, 2.687, 13.704], [-3.099, 5.372, 13.709], [-4.688, 2.686, 13.681], [-0.053, 5.371, 13.691], [-1.506, 2.687, 13.68], [-16.737, 4.102, 15.852], [-14.267, 4.1, 15.85], [-11.776, 4.0, 15.849], [-9.303, 3.932, 15.853], [-19.227, 4.003, 15.849], [-16.739, 6.635, 15.851], [-14.266, 6.638, 15.849], [-11.775, 6.736, 15.849], [-9.303, 6.806, 15.854], [-19.228, 6.733, 15.85], [-18.001, 5.367, 17.613], [-15.502, 5.367, 17.647], [-13.005, 5.367, 17.611], [-10.532, 5.368, 17.565], [-8.076, 5.369, 17.566], [-17.965, 2.683, 17.582], [-15.503, 2.684, 17.554], [-13.04, 2.684, 17.582], [-10.554, 2.683, 17.639], [-8.051, 2.683, 17.638], [-16.744, 4.025, 19.34], [-14.264, 4.025, 19.34], [-11.784, 4.025, 19.34], [-9.305, 4.025, 19.34], [-19.224, 4.025, 19.34], [-16.744, 6.709, 19.34], [-14.264, 6.709, 19.34], [-11.784, 6.709, 19.34], [-9.305, 6.709, 19.34], [-19.224, 6.709, 19.34], [-17.984, 5.367, 21.12], [-15.504, 5.367, 21.12], [-13.024, 5.367, 21.12], [-10.544, 5.367, 21.12], [-8.065, 5.367, 21.12], [-17.984, 2.683, 21.12], [-15.504, 2.683, 21.12], [-13.024, 2.683, 21.12], [-10.544, 2.683, 21.12], [-8.065, 2.683, 21.12]]}, "structure_relaxed_by_DFT": {"cell_angstrom": [[-0.0, 5.369, 0.0], [-12.399, 0.0, 0.0], [0.0, 0.0, 26.62]], "elements": ["B", "B", "B", "B", "B", "B", "B", "B", "B", "B", "B", "B", "B", "B", "B", "B", "Nb", "Nb", "Nb", "Nb", "Nb", "Nb", "Nb", "Nb", "B", "B", "B", "B", "B", "B", "B", "B", "B", "B", "B", "B", "B", "B", "B", "B", "Nb", "Nb", "Nb", "Nb", "Nb", "Nb", "Nb", "Nb", "B", "B", "B", "B", "B", "B", "B", "B", "B", "B", "B", "B", "B", "B", "B", "B", "Nb", "Nb", "Nb", "Nb", "Nb", "Nb", "Nb", "Nb", "Cu", "Cu", "Cu", "Cu", "Cu", "Cu", "Cu", "Cu", "Cu", "Cu", "Cu", "Cu", "Cu", "Cu", "Cu", "Cu", "Cu", "Cu", "Cu", "Cu", "Cu", "Cu", "Cu", "Cu", "Cu", "Cu", "Cu", "Cu", "Cu", "Cu", "Cu", "Cu", "Cu", "Cu", "Cu", "Cu", "Cu", "Cu", "Cu", "Cu"], "positions_angstrom": [[-9.299, 1.789, 5.5], [-10.849, 4.474, 5.5], [-6.2, 1.789, 5.5], [-7.75, 4.474, 5.5], [-3.1, 1.789, 5.5], [-4.65, 4.474, 5.5], [-0.0, 1.789, 5.5], [-1.55, 4.474, 5.5], [-7.749, 0.894, 5.5], [-9.299, 3.579, 5.5], [-4.65, 0.894, 5.5], [-6.199, 3.579, 5.5], [-1.55, 0.894, 5.5], [-3.1, 3.579, 5.5], [-10.849, 0.894, 5.5], [0.0, 3.579, 5.5], [-9.299, 5.368, 7.157], [-10.849, 2.684, 7.157], [-6.199, 5.368, 7.157], [-7.749, 2.684, 7.157], [-3.1, 5.368, 7.157], [-4.65, 2.684, 7.157], [0.0, 5.368, 7.157], [-1.55, 2.684, 7.157], [-9.299, 1.79, 8.788], [-10.849, 4.474, 8.788], [-6.199, 1.79, 8.788], [-7.749, 4.474, 8.788], [-3.1, 1.79, 8.788], [-4.65, 4.474, 8.788], [0.0, 1.79, 8.788], [-1.55, 4.474, 8.788], [-7.749, 0.895, 8.788], [-9.299, 3.579, 8.788], [-4.65, 0.895, 8.788], [-6.199, 3.579, 8.788], [-1.55, 0.895, 8.788], [-3.1, 3.579, 8.788], [-10.849, 0.895, 8.788], [0.0, 3.579, 8.788], [-9.3, -0.001, 10.445], [-10.85, 2.683, 10.447], [-6.202, -0.001, 10.445], [-7.749, 2.683, 10.447], [-3.1, -0.001, 10.449], [-4.648, 2.683, 10.446], [0.002, -0.001, 10.445], [-1.553, 2.683, 10.446], [-9.3, 1.785, 12.097], [-10.854, 4.477, 12.123], [-6.206, 1.789, 12.11], [-7.745, 4.477, 12.122], [-3.1, 1.795, 12.132], [-4.646, 4.47, 12.101], [0.006, 1.788, 12.109], [-1.554, 4.47, 12.101], [-7.745, 0.888, 12.122], [-9.3, 3.581, 12.097], [-4.647, 0.896, 12.101], [-6.206, 3.577, 12.11], [-1.554, 0.896, 12.101], [-3.1, 3.57, 12.132], [-10.854, 0.888, 12.123], [-12.393, 3.577, 12.109], [-9.299, 5.367, 13.648], [-10.813, 2.683, 13.656], [-6.141, 5.367, 13.656], [-7.788, 2.683, 13.655], [-3.101, 5.367, 13.655], [-4.699, 2.683, 13.652], [-0.06, 5.367, 13.656], [-1.501, 2.683, 13.652], [-16.74, 4.104, 15.791], [-14.269, 4.103, 15.791], [-11.782, 3.992, 15.791], [-9.305, 3.929, 15.791], [-19.227, 3.994, 15.791], [-16.74, 6.63, 15.79], [-14.269, 6.63, 15.791], [-11.781, 6.741, 15.792], [-9.305, 6.804, 15.791], [-19.227, 6.739, 15.791], [-17.999, 5.367, 17.525], [-15.504, 5.367, 17.558], [-13.009, 5.367, 17.524], [-10.534, 5.367, 17.477], [-8.075, 5.367, 17.478], [-17.968, 2.682, 17.497], [-15.504, 2.682, 17.469], [-13.041, 2.682, 17.498], [-10.553, 2.683, 17.549], [-8.056, 2.683, 17.548], [-16.743, 4.025, 19.225], [-14.263, 4.025, 19.225], [-11.784, 4.025, 19.225], [-9.304, 4.025, 19.225], [-19.223, 4.025, 19.225], [-16.743, 6.71, 19.225], [-14.263, 6.71, 19.225], [-11.784, 6.71, 19.225], [-9.304, 6.71, 19.225], [-19.223, 6.71, 19.225], [-17.983, 5.368, 21.006], [-15.503, 5.368, 21.006], [-13.024, 5.368, 21.006], [-10.544, 5.368, 21.006], [-8.064, 5.368, 21.006], [-17.983, 2.683, 21.006], [-15.503, 2.683, 21.006], [-13.024, 2.683, 21.006], [-10.544, 2.683, 21.006], [-8.064, 2.683, 21.006]]}, "work_of_adhesion_is_capped": "The calculated work to part is larger than the metal's own work of cohesion, so the work of adhesion is the latter. The work to part is the interface's, and a margin of under about 0.1 J/m² doesn't settle which would break first.", "run_times": ["search of a film's placings with PET-MAD (112 atoms): 59 s on 16 vCPUs (AMD EPYC).", "r²SCAN+rVV10 relaxation of a slab, 5 runs (40 to 112 atoms): 34 to 176 s each on 16 vCPUs (AMD EPYC)."]}